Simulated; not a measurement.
{"formula": "Sr3VSi2O8", "space_group": "P-3m1", "property": "magnetic ordering temperature, exchange couplings and magnons", "method": {"name": "r²SCAN+U (U = 1 eV on V) fit to collinear orders' energies, with a classical Monte Carlo", "program": "The DFT code and UppASD 6.0.2", "known_error": "On oxides and fluorides with a U it was mostly too low, and came within a quarter of the measured ordering temperature for 7 of 9 in our first test but only 1 of 11 in a second, where it gave 0.1 to 2 times the measured one, and it was far too high for a ferromagnetic iodide."}, "notes": ["These values belong to the calculated collinear order, which may well not be the real one, and another order would have others.", "The couplings are from the energies of collinear orders, with the relaxed crystal held. 6 runs were made, in cells of up to 28 atoms. The k-meshes have 32 to 36 points.", "They are fitted to E = −Σ J e·e over pairs of unit vectors, so a positive J favours parallel spins. There are 3 couplings, out to 8.9 Å, which take in those of longer bonds. They have as many terms as there are energies, so nothing tests the fit.", "The model leaves out anisotropy, which can hold a collinear order against a small gain.", "The Curie–Weiss temperature is much rougher than an ordering temperature, and can have the wrong sign where couplings compete.", "A coupling's neighbours are the number of such pairs that an atom of its first site has, on average.", "With the same couplings, quantum spins S would have mean-field and Curie–Weiss temperatures (S + 1)/S times as large as these classical ones.", "With a U the couplings and magnons may still be too strong. Classical spins order too low, which can hide that in the temperature.", "The remaining notes are on the crystal's structure and ground state.", "In our tests on oxides, the gap in r²SCAN with a U missed measured ones by 0.5 eV on average, and was about as often too wide as too narrow.", "r²SCAN+U can choose the wrong magnetic order, or give one to a crystal that really has none."], "caution": "Some of these results are doubtful; see the notes after them.", "structure": {"cell": {"a": 5.474, "c": 6.98}, "sites": [["Sr", "1a", 0, 0, 0], ["Sr", "2d", "1/3", "2/3", 0.3424], ["V", "1b", 0, 0, 0.5], ["Si", "2d", "1/3", "2/3", 0.7832], ["O", "2d", "1/3", "2/3", 0.0112], ["O", "6i", 0.1741, 0.8259, 0.6914]], "relaxed_in": "r²SCAN+U (U = 1 eV on V)", "starting_structure": "a calculated one from the Alexandria database"}, "values": {"neel_temperature_K": null, "mean_field_temperature_K": null, "curie_weiss_temperature_K": -19, "model_keeps_the_order": false, "magnon_bandwidth_meV": null, "mean_spins_with_what_they_induce_μB": {"V": 3.0}, "chief_couplings": [{"pair": "V–V", "distance_Å": 5.47, "neighbours": 6, "spins": "67% opposed", "J_meV": -0.8}, {"pair": "V–V", "distance_Å": 6.98, "neighbours": 2, "spins": "parallel", "J_meV": -0.01}, {"pair": "V–V", "distance_Å": 8.87, "neighbours": 12, "spins": "67% opposed", "J_meV": -0.01}]}, "ground_state": {"method": "r²SCAN+U", "program": "dft", "energy_above_hull_meV_per_atom": 4, "magnetic_order": "antiferromagnetic"}, "notes_on_the_results": {"notes": ["All of one atom's couplings add up to: V +1.62 meV. In such a sum each counts as positive where it favours this order. In the model, parallel spins lie 3.3 meV per spin above this order, with the structure held.", "Cooled in UppASD, the model ends in a spiral or canted state, 0.41 meV per spin below this order. That gain is 33.6% of the cooled state's energy. In that state the V–V pairs at 5.47 Å that are parallel in this order have a mean cosine of −0.50, and the V–V pairs at 5.47 Å that are opposed in this order have a mean cosine of −0.50.", "In a classical Monte Carlo (UppASD) the cooled state orders at 3.5 K, against 9.4 K in mean field. Since that state isn't the collinear order that was calculated, neither of its temperatures is given as a value. In one direction its order has next to no stiffness, since its layers or chains are hardly coupled or since couplings cancel, and a lone layer or chain of such spins never quite orders. So the Monte Carlo's figure is only an estimate: the temperature at which the order spreads across the finite sample that was simulated, or across one of its layers. Whether and where the real crystal orders would depend on its anisotropy and on quantum fluctuations, which are left out."]}, "run_times": {"this_property": ["r²SCAN+U single point, 4 runs (28 atoms, spin-polarised): from 7 s to 11 s (both of those: 36 k-points) on 16 vCPUs (AMD EPYC), summing to 38 s.", "r²SCAN+U single point, 2 runs (28 atoms, 36 k-points, spin-polarised): 17 to 19 s each on 4 vCPUs (AMD EPYC).", "UppASD, classical Heisenberg Monte Carlo temperature scan with the model's ground state (2 spins and 20 couplings per cell, supercells of some thousands of spins): 33 s on 16 vCPUs (AMD EPYC).", "Together these used 21 vCPU-minutes."]}}